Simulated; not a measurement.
{"formula": "Ba6PtS5", "space_group": "C2/m", "property": "orbital make-up of the electronic states", "method": {"name": "r²SCAN+rVV10, with Löwdin's projections of the states", "program": "our DFT code", "known_error": "In our tests on 61 crystals, our DFT code and VASP agreed within 0.05 eV on a centre and 1 point on a share nine times in ten, but another choice of orbitals often changes a share by 10 to 60% of itself, and typically moves a centre by 0.1 eV, or by 0.3 for an early metal's d and 0.7 for a metal's p."}, "notes": ["Our DFT code projects the states on free atoms' orbitals, made orthogonal by Löwdin's method, and our own script averages over energy, so counts and shares are approximate.", "A shell's centre is the mean energy of the middle 80% of its filled states, over all its element's atoms, and its marks are the means around their 10% and 90% points. Its count includes its share of the bonds, so a formally empty shell has one too.", "Energies are from the valence-band top, and states are counted down to −12 eV, or −17 for Ba 5p and S 3p. A shell may have gaps between its marks, so its centre is a mean and needn't be a level. Weight in a distant band can pull a mark far out, and the centre too.", "The shares of the highest filled and the lowest empty state are means over any states that are degenerate with them. Those within 0.3 eV can differ, since a flatter band nearby can outweigh that state.", "The rest of the states lies in shells that aren't named, such as most elements' outer s, or in no orbital, as between the atoms. Most metals' empty p shells aren't projected on, so their neighbours' counts and shares take in part of that weight.", "The empty d shell of Ba is projected on for the shares, and not for the counts.", "The d shell of Ba is wide enough to take in part of the neighbours' states, so its weight in the filled states can be too high.", "These states are calculated without spin–orbit coupling, which would split Ba 5p and Pt 5d.", "The remaining notes are on the crystal's structure and ground state.", "The gap in r²SCAN+rVV10 is typically 20 to 30% too narrow, by our tests.", "With spin–orbit coupling a gap in r²SCAN+rVV10 is usually too narrow, so it needn't be nearer the real one than the gap without."], "structure": {"cell": {"a": 7.816, "b": 13.538, "c": 7.816, "beta": 109.48}, "sites": [["Ba", "4i", 0.2498, 0, 0.7499], ["Ba", "8j", 0.2502, 0.3334, 0.7505], ["Pt", "2a", 0, 0, 0], ["S", "2d", 0, 0.5, 0.5], ["S", "4g", 0, 0.3336, 0], ["S", "4h", 0, 0.1673, 0.5]], "relaxed_in": "r²SCAN+rVV10", "starting_structure": "a calculated one from the Alexandria database"}, "values": {"filled_shells": {"Ba 5p": {"electrons_per_atom": 6.0, "centre_eV": -11.52, "lower_mark_eV": -12.2, "upper_mark_eV": -10.6}, "Pt 5d": {"electrons_per_atom": 9.7, "centre_eV": -0.43, "lower_mark_eV": -0.8, "upper_mark_eV": -0.1}, "S 3p": {"electrons_per_atom": 5.5, "centre_eV": -0.75, "lower_mark_eV": -1.4, "upper_mark_eV": -0.2}}, "shares_within_0.3_eV_of_the_valence_band_top_percent": {"S 3p": 50, "Pt 5d": 35, "Ba 5d": 5, "the rest": 9}, "shares_within_0.3_eV_of_the_conduction_band_bottom_percent": {"Ba 5d": 84, "Pt 5d": 2, "S 3p": 2, "the rest": 12}, "shares_of_the_highest_filled_state_percent": {"S 3p": 43, "Pt 5d": 24, "Ba 5d": 6, "the rest": 28}, "shares_of_the_lowest_empty_state_percent": {"Ba 5d": 86, "Pt 5d": 2, "S 3p": 1, "the rest": 11}}, "ground_state": {"method": "r²SCAN+rVV10", "program": "our DFT code", "energy_above_hull_meV_per_atom": 32, "magnetic_order": "none"}, "notes_on_the_results": {"notes": ["The highest energy at which Ba 5p holds most of the states is −11.29 eV, and the next band begins 0.80 eV above that."]}, "run_times": {"this_property": ["Our DFT code, r²SCAN+rVV10 single point with density of states, 2 runs (12 atoms, 4×4×4 k-mesh, 648-point k-mesh for the density of states): 45 to 63 s each on 16 vCPUs (AMD EPYC).", "Of these, the runs added for the analysis of the shells (methods run: r²SCAN+rVV10) used 12 vCPU-minutes.", "Of these, the runs added for the analysis of the band edges (methods run: r²SCAN+rVV10) used 17 vCPU-minutes.", "A calculation may also rest on runs that weren't added for it."]}}